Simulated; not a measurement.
{"formula": "GaN", "crystal": "GaN", "space_group": "P6_3mc", "property": "how much a point defect lowers the lattice thermal conductivity", "of": {"defect": "Al between the atoms", "charge": 1, "unpaired_electrons": 0, "masses_amu": {"Al": 27.0}, "1e20_per_cm3_as_percent_of_the_atoms": 0.11}, "series": ["Defects between the atoms in GaN, at a charge of +1, as scatterers of heat", "Al between the atoms in GaN, at each charge, as a scatterer of heat", "Al between the atoms in different crystals, at a charge of +1, as a scatterer of heat"], "method": {"programs": "VASP 6.6.1 for the forces, phono3py 4.13 for three-phonon scattering and the Boltzmann equation, FourPhonon 1.3 for four-phonon scattering, and our own scripts for the sum over the three lowest branches, isotope scattering (by Tamura's formula), relaxations, force constants and T-matrix", "steps": ["The defect's spin and starting structure were taken from a separate search of ours in VASP, among several structures. ", "It was relaxed in r²SCAN in supercells of 72 and 192 sites, and from r²SCAN's structure in HSE06 and in PBEsol in 72, each at that method's own lattice constants, in a uniform background charge. Since one k-point can distort a defect in the small supercell, r²SCAN relaxed it there with 3 symmetric ones, and the force that one alone then leaves was taken out of the other two methods' relaxations. Its distances and stretching constants are given for the large supercell in r²SCAN, and for the small one in the other two.", "In each of those, force constants were calculated for the guest and its first neighbours, and for any far-moved or spin-bearing atoms and their neighbours, by moves of ±0.02 Å, with symmetry used for equivalent atoms. In r²SCAN's small supercell that was done for the nearest 20 atoms, out to about the second neighbours, and every method takes the outer ones' part from there. HSE06 and PBEsol take the change from the small supercell to the large one from r²SCAN. Further out, to about 9 Å, the change in the force constants comes from the defect's strain and the pure crystal's third-order constants.", "Each phonon's rate of scattering is the T-matrix's, which holds to all orders for one defect in an endless crystal (after Mingo and others, 2010). It's averaged over the defect's orientations, multiplied by the concentration, and added to the phonon's other rates. A rate that is given for a frequency is a weighted mean over the phonons within about 12% of it, each scaled to it as the fourth power (or within about 20% and as the square, for the pure crystal's). So near a sharp resonance it can be far from the rate at that very frequency. Mass and bonds interfere, so their separate parts don't add up to the whole. A resonance here is a frequency at which one scattering channel's phase shift rises through an odd multiple of π/2, where that channel scatters as strongly as it can. It may be sharp or very broad, and is counted only if the shift goes on by at least 0.1π before it falls back. The shifts are found with the crystal's spectrum smoothed over about 0.2% of its highest frequency, so a resonance that needs a sharper feature of that spectrum, such as a flat band's edge, isn't counted. In 200 tests on coarser grids of frequencies and wavevectors, 96% gave the same result within 3%. In the others the lowest resonance moved by up to 60%, or was found on only one grid.", "The pure crystal was relaxed in each method, at 0 K and with no thermal expansion. HSE06's was relaxed in r²SCAN with the hybrid's change in the forces and stress added, as found in a supercell of 72 atoms.", "Its harmonic force constants come from moving each atom by ±0.02 Å, in r²SCAN in a supercell of 192 atoms. HSE06's and PBEsol's are those, plus the method's own difference from r²SCAN in 72 atoms. Each supercell has one k-point, away from Γ, and a cutoff of 420 eV. The dipoles' long-range part has VASP's Born charges in PBEsol, and the electronic permittivity in r²SCAN from our DFT code. It's multiplied by 1.05 in HSE06 and 0.91 in PBEsol, as fitted to their distant force constants.", "Its third- and fourth-order constants were fitted to the forces in small, randomly shaken supercells, in r²SCAN and in PBEsol. HSE06 has no fit of its own. It takes r²SCAN's, with the third order multiplied by 0.99, the ratio of the two methods' cubic forces in one shaken supercell.", "The conductivity is the lattice's alone, with three-phonon, four-phonon and natural isotope scattering, and is a mean over directions unless one is named. Relaxation times were summed over a mesh of 10,935 wavevectors, except in the three lowest branches, which our own script summed over 6,000 distinct ones that crowd towards Γ. There the three- and four-phonon rates are interpolated, with the three-phonon ones near Γ calculated on meshes two and four times as fine. For longer waves than were calculated, both are taken to fall as the square of the frequency. What the full solution of the Boltzmann equation adds to the relaxation times' result was taken from a mesh of 2,025 wavevectors, and the tunnelling between branches was added."], "known_error": "This method missed our pass mark against measurements at 300 K. For 11 impurities that give few free carriers, r²SCAN's added thermal resistivity is typically off by a factor of 1.6, either way, where the mark was 1.5. The worst three are off by 2.5 to 3, and the conductivity itself typically by 22%. Of 21 pairs of their samples that differ clearly, 15 are in the right order. A twelfth impurity gave no result. No interstitial is in that check. It's much worse for dopants that give free carriers. For five in Si, 3C-SiC and GaN, the measured added resistivity is typically four times r²SCAN's, and can be far more, probably because the carriers' own scattering is left out. So these values aren't those of a crystal with that many free carriers. The change in the force constants is cut off beyond the nearest atoms, in every method alike. Against r²SCAN's own forces for a frozen sound wave, on ten dopants, that put the bonds' part of the scattering off by about 10% in the middle of the acoustic band, and by a typical factor of 1.5 (2.7 at worst) at the lowest frequencies tested, either way. Against published calculations of 12 defects, r²SCAN's added resistivity is within 40% for nine. For three shallow dopants it's about two to four times smaller than theirs, which we haven't explained."}, "structure": {"host": {"sites_in_r²SCAN": [["Ga", "2b", 0.3333, 0.6667, 0.0], ["N", "2b", 0.3333, 0.6667, 0.3768]], "starting_structure": "a calculated one from the Materials Project"}, "the_guest's_place_in_r²SCAN_as_fractions_of_the_cell": [0.333, 0.666, 0.788], "nearby_atoms_in_r²SCAN_in_Å_from_the_guest_with_x_along_a_and_y_in_the_plane_of_a_and_b": [["Al", 0.0, 0.0, 0.0], ["N", 1.65, -0.95, 0.26], ["N", 0.0, 1.9, 0.26], ["N", -1.65, -0.95, 0.26], ["N", 0.0, 0.0, -2.01], ["Ga", 0.0, 0.0, 2.21], ["Ga", 1.75, -1.01, -1.67], ["Ga", 0.0, 2.02, -1.67], ["Ga", -1.75, -1.01, -1.67], ["Ga", -1.57, 2.75, 1.07], ["Ga", 1.59, -2.73, 1.07], ["Ga", 3.16, -0.01, 1.07], ["Ga", 1.57, 2.75, 1.07], ["Ga", -3.16, -0.01, 1.07], ["Ga", -1.59, -2.73, 1.07]]}, "notes": {"on all the methods": ["These values are for this defect alone, spread at random, with no clusters or precipitates. The higher concentrations may be far more than the crystal can dissolve.", "A charged defect comes with free carriers or with other defects that balance its charge, and their own scattering is left out, as is any heat that carriers conduct. For a shallow dopant, the free carriers can scatter more than the dopant does.", "The charge's pull on the ions is included only within the supercell. In 16 tests in r²SCAN, carrying it on to 11 Å by Coulomb's law typically raised the added resistivity by about 10% (from −4 to +21%), so it's probably a little low here, unless other charges screen that pull. The rates at the lowest frequencies typically rose by half, and at most nearly threefold, while some others fell. In 56 more tests it moved the lowest resonance by over 10% in about a tenth, and at most by a factor of two.", "Spin–orbit coupling is left out.", "In r²SCAN, the added resistivity at 1e20 per cm³ changes by 1.9% without the finest mesh of wavevectors, by relaxation times, and by 1.1% if the second neighbours' own force constants come from the strain alone.", "The pure crystal's own force constants and scattering rates were calculated once beforehand, in 599 core-hours, which the runs below leave out.", "VASP prints its BRMIX warning once in a charged cell's first, rough run, since that starts from neutral atoms' density. That one is harmless."], "on HSE06": ["An atom beside the defect is held so loosely that it would move by 0.15 Å (root mean square) along its softest direction at 300 K, against 0.06 Å in the pure crystal. Harmonic force constants describe that poorly, so these values are rough."], "on PBEsol": ["An atom beside the defect is held so loosely that it would move by 0.16 Å (root mean square) along its softest direction at 300 K, against 0.06 Å in the pure crystal. Harmonic force constants describe that poorly, so these values are rough."]}, "run_times": ["r²SCAN relaxation in VASP, 4 runs (73 to 193 atoms): 512 to 2,791 s each on 32 vCPUs (AMD EPYC).", "r²SCAN relaxation in VASP (73 atoms): 155 s on 16 vCPUs (AMD EPYC).", "r²SCAN force constants in VASP, 3 runs (73 atoms): 494 to 2,835 s each on 16 vCPUs (AMD EPYC, Intel Xeon).", "the change in the force constants, and the supercell's stability, 8 runs: 2 s each on 4 vCPUs (AMD EPYC, Intel Xeon).", "r²SCAN force constants in VASP, 8 runs (193 atoms): 2,015 to 6,234 s each on 32 vCPUs (AMD EPYC, Intel Xeon).", "the T-matrix, and the Boltzmann equation in phono3py, 3 runs: 201 to 322 s each on 16 vCPUs (AMD EPYC, Intel Xeon).", "the scattering's phase shifts, for any resonances, 3 runs: 61 to 66 s each on 16 vCPUs (Intel Xeon).", "HSE06 relaxation in VASP (73 atoms): 1,136 s on 32 vCPUs (AMD EPYC).", "HSE06 force constants in VASP, 8 runs (73 atoms): 1,167 to 2,348 s each on 32 vCPUs (AMD EPYC, Intel Xeon).", "PBEsol relaxation in VASP (73 atoms): 200 s on 16 vCPUs (Intel Xeon).", "PBEsol force constants in VASP (73 atoms): 1,701 s on 16 vCPUs (Intel Xeon)."]}